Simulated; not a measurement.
{"formula": "LaV4Fe8", "space_group": "I4/mmm", "property": "relaxed structure and formation energy", "method": {"name": "r²SCAN", "program": "dft", "known_error": "On magnetic metals in our tests, it missed measured formation enthalpies by 0.08 eV per atom and volumes by 2% on average. Its competing phases and elements may have used any of our builds. Put on one zero, their energies agreed within 0.13 meV per atom in nine of ten, but about one magnetic run in fifty ended in another state."}, "notes": ["A learned potential took the relaxation's first steps, and DFT finished it. No distortion of lower symmetry was looked for, except any that an order of spins or orbitals brings, so the crystal may be unstable against one.", "The hull is built from a list of measured and predicted phases of these elements, in the same method. Most of those were relaxed by a learned potential and then loosely by DFT, which in a few left the potential's cell as it was.", "In our tests the cohesive energies of 22 transition metals missed by 0.4 eV per atom on average, and a compound carries its elements' errors in proportion.", "The states at the Fermi level are averaged over about 0.1 eV.", "A label such as Fe1 counts that element's sites, in the structure's order.", "Our list of phases has no other structure of this formula, so none was compared.", "r²SCAN puts the magnetic metals Cr, Fe and Co too low in energy beside many of their compounds, so one that has been made can seem unstable, most of all where that element is among its competing phases. In our tests, the formation energies of CoSb, Co₂P, Zr₂Co, HfCo₂, FeGe, FeSi and Cr₃Si lay about 0.1 to 0.2 eV per atom above measured ones, but those of Pt's alloys with Cr or Fe (CrPt₃, FePt, FePt₃ and Fe₃Pt) lay about as far below.", "r²SCAN can give a metal moments that are too large, or that the real one lacks, and can choose the wrong order."], "structure": {"cell": {"a": 8.757, "c": 4.751}, "sites": [["La", "2a", 0, 0, 0], ["V", "8i", 0.36, 0, 0], ["Fe", "8f", 0.25, 0.25, 0.25], ["Fe", "8j", 0.267, 0.5, 0]], "relaxed_in": "r²SCAN", "before_relaxation": {"source": "a guess, made by putting other elements into another crystal's structure, and relaxing or resizing it with learned potentials", "space_group": "I4/mmm", "cell": {"a": 8.742, "c": 4.831}, "sites": [["La", "2a", 0, 0, 0], ["V", "8i", 0.3568, 0, 0], ["Fe", "8f", 0.25, 0.25, 0.25], ["Fe", "8j", 0.2696, 0.5, 0]]}}, "values": {"formation_energy_eV_per_atom": 0.017, "energy_above_hull_meV_per_atom": 133, "cohesive_energy_eV_per_atom": 4.59, "band_gap_eV": 0.0, "states_at_fermi_level_per_eV_per_atom": 0.46, "unenhanced_sommerfeld_coefficient_mJ_per_K2_per_mol_of_atoms": 1.08, "density_g_per_cm3": 7.2, "volume_Å3_per_atom": 14.01, "magnetic_order": "ferrimagnetic", "kind_of_order_is_decided_in_this_method": true, "net_moment_μB_per_formula_unit": 10.98, "dimensions_of_bonding": 3, "is_polar": false, "nearest_neighbours_Å": {"Fe–Fe": 2.38, "V–V": 2.45, "La–Fe": 3.13}, "neighbours": {"La": "16 Fe (8 at 3.13 and 8 at 3.32 Å) and 4 V at 3.15 Å", "V": "5 V (1 at 2.45 and 4 at 2.94 Å), 8 Fe (2 at 2.62, 2 at 2.64 and 4 at 2.67 Å) and 1 La at 3.15 Å", "Fe1": "6 Fe (2 at 2.38 and 4 at 2.50 Å), 4 V at 2.67 Å and 2 La at 3.32 Å [icosahedron]", "Fe2": "6 Fe (4 at 2.50 and 2 at 2.89 Å), 4 V (2 at 2.62 and 2 at 2.64 Å) and 2 La at 3.13 Å [distorted icosahedron]"}, "lowest_mixture_of_other_formulas": [{"formula": "VFe2", "space_group": "I4/mmm", "share_of_atoms": 0.923, "formation_energy_eV_per_atom": -0.127, "structure_is_by_analogy": true}, {"formula": "La", "share_of_atoms": 0.077}], "energy_above_that_mixture_meV_per_atom": 133}, "notes_on_the_results": {"notes": ["The formation energy is relative to double hcp La, bcc V and ferromagnetic bcc Fe.", "The relaxed crystal is itself among the listed phases, one built by analogy with a form of TbV₄Fe₈."]}, "run_times": {"relaxation_and_ground_state": ["The learned potential PET-OMat, first guess at the structure, which DFT may not use (13 atoms): 9 s on 4 vCPUs (AMD EPYC).", "r²SCAN single point, 2 runs (13 atoms, spin-polarised): 25 s (48 k-points) and 1.8 min (256 k-points, light settings) on 4 vCPUs (AMD EPYC).", "r²SCAN single point, 5 runs (13 atoms, 256 k-points, spin-polarised, light settings): 1.8 to 8.5 min each on 16 vCPUs, summing to 20 min.", "r²SCAN single point (13 atoms, 256 k-points, spin-polarised, light settings): 5.2 min on 32 vCPUs (AMD EPYC).", "r²SCAN relaxation, 2 runs (13 atoms, 256 k-points, spin-polarised): 17 s (6 steps) and 1.7 min (9 steps) on 16 vCPUs (AMD EPYC).", "r²SCAN single point, 9 runs (13 atoms, 256 k-points, light settings): from 9 s to 24 s (spin-polarised) on 4 vCPUs (AMD EPYC), summing to 2.6 min.", "r²SCAN single point, 49 runs (spin-polarised): from 8 s to 2.1 min (both of those: 13 atoms, 256 k-points, light settings) on 16 vCPUs, summing to 26 min.", "r²SCAN single point, with its SCF unconverged (13 atoms, 256 k-points, spin-polarised, light settings): 11 min on 16 vCPUs (AMD EPYC).", "r²SCAN single point with band energies (13 atoms, 648 k-points, bands at 140 k-points, spin-polarised): 29 s on 16 vCPUs (AMD EPYC).", "Together these used 19 vCPU-hours."]}}